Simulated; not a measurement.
{"material": "amorphous SiO₂/largely crystalline HfO₂ with an oxide layer of 50% P and 50% Yb, at 3.6×10¹⁴ cations/cm²", "family": "thinner and thicker dipole layers between amorphous silica and largely crystalline hafnia", "design": {"dopant": "P", "codopant": "Yb", "share": 50, "cations": 4}, "added_cations_1e14_per_cm2": {"P": 1.81, "Yb": 1.81}, "method": "Learned potentials made this structure. NEP89 quenched the two films, and PET-MAD relaxed them, and then, with every mass set to 25 u, melted the middle of the stack at 5000 K, held it at 3200 K for 4.5 ps, cooled it to 1400 K in 9 ps and then to 100 K, and relaxed it. r²SCAN in VASP at 420 eV (PAW, Γ point, dipole correction) then relaxed it for up to 12 steps, towards 0.12 eV/Å. Atoms tagged 0 stayed where the potentials put them, and those tagged 2 moved as one body. A threshold shift is the vacuum step of a blank, which is the same stack with a layer of HfO₂, less this stack's. The learned potential is poor for open 4f shells, so it melted Lu in place of Yb, and only the DFT relaxation tells the two apart. There Yb is trivalent, with its 4f electrons held in the core, so their levels are left out of the gap. In trials with P alone, at eight cations a cell, no chain of bonds joined the silica to the hafnia in 3 of 16 cells. The shift of such a cell is that of two separate faces with the oxide between them, and not of a bonded gate stack. Our DFT code has no PAW file of Eu, Gd or Yb with 4f in the core, so VASP calculated these cells. The undoped ones are our DFT code's. The blank's layer has as many cations as this one. What HSE06 adds to the blank is taken from a blank with eight. No cell was tested for whether bonds still join the silica to the hafnia.", "check_against_measurements": "At this dose the method failed its check. With La, Al and Y, mean shifts from the blank were 0.165 V off, where predicting no shift gives 0.166, though the three came out in the measured order. From the stack with no layer, which wasn't the check's zero, they were 0.05 V off. The measured values were interpolated or scaled from other doses, and the other elements and quantities are unchecked at this one. No measured shift was compared for P. No measured shift was compared for Yb.", "limits": "There is no silicon channel, gate metal or fixed charge, and the layer was put at the interface by hand. The potentials have no explicit long-range electrostatics. PET-MAD's energies favour large dipoles more than r²SCAN's do, so it probably exaggerates differences between layers. The slab's free faces can set its gap. The melt's height is fixed by an assumed volume for each oxide, which the added thickness mostly repeats.", "note": "This is one small glass. Its step scatters from glass to glass by 0.6 to 1.2 V, depending on the layer, so only the mean of many is a prediction. A state's shares are of its weight inside VASP's PAW spheres, and another division would give other shares.", "zero_of_the_shifts": "The blank only adds HfO₂ to HfO₂, which should shift nothing, yet its vacuum step lies 0.21 ± 0.05 V from that of the stack with no layer, for an unknown cause. So the zero of these shifts is unsure by about that much, and those from the blank were mostly more negative than the measured ones. This layer's mean shift is negative from the blank and positive from the stack with no layer, so the calculation doesn't show which way it moves a threshold.", "threshold_shift_of_all_cells_V": {"mean": -0.205, "standard_error": 0.078, "cells": 126, "mean_from_the_stack_with_no_layer": 0.014}, "r2SCAN": {"vacuum_step_hafnia_less_silica_eV": -2.389, "slab_gap_eV": 3.653, "highest_filled_state_shares": {"O": 0.97, "Si": 0.01, "Hf": 0.0, "P": 0.0, "Yb": 0.02}, "lowest_empty_state_shares": {"O": 0.15, "Si": 0.0, "Hf": 0.85, "P": 0.0, "Yb": 0.0}, "threshold_shift_V": 0.597, "largest_force_left_eV_per_angstrom": 0.082, "dopants": {"P": {"effective_coordination_number": 3.93, "oxygen_bond_angstrom": 1.531, "share_of_its_oxygens_on_Si": 0.25, "share_of_its_oxygens_on_Hf": 0.62}, "Yb": {"effective_coordination_number": 4.39, "oxygen_bond_angstrom": 2.15, "share_of_its_oxygens_on_Si": 0.56, "share_of_its_oxygens_on_Hf": 0.44}}, "Si_O_Si_bridges": 44, "oxygens_on_one_Si": 9, "O_O_bonds": 0}, "structure_from_the_learned_potentials": {"cell_angstrom": [10.5, 10.5, 28.0], "elements": "O Si O O O O O O O O O O O Si Si Si O O Si Si O O O O Si Si O Si Si O Si O Si O O O O Si O Si Si O O O Si O O O O O Si O O O O O O O Si O Si O Si O O Si Si Si Si O O O O Hf O O O Hf O O O Hf O O Hf O O Hf Hf O O Hf O O O O Hf O O O O Hf Hf O Hf O Hf Hf O Hf O O O Hf O O Hf O O Hf O O O Hf Hf O Hf O O O O Hf Hf O O Hf O O O O O Hf O O O O O O P Yb Yb O O P O O", "tags": "100110001110111100110010000011100110110001111101011010011110000111001100121121222111221122211111122121222221211212221121221121112212211221112221111111111111", "positions_angstrom": [[1.924, 0.346, 14.985], [8.002, 7.991, 5.976], [7.133, 3.147, 7.347], [7.852, 6.623, 9.49], [0.946, 7.55, 11.718], [8.863, 3.274, 5.439], [6.727, 7.056, 5.589], [1.797, 2.548, 8.426], [9.042, 7.375, 12.542], [0.858, 4.875, 12.043], [2.918, 5.996, 11.004], [3.029, 1.208, 6.512], [10.095, 9.831, 12.109], [3.224, 10.195, 14.356], [0.855, 3.15, 11.981], [1.765, 6.197, 12.12], [7.755, 9.486, 5.314], [6.931, 1.698, 5.09], [3.209, 6.992, 14.943], [3.458, 1.17, 11.676], [6.109, 5.636, 7.722], [7.339, 0.576, 7.45], [0.373, 3.307, 10.354], [2.779, 5.827, 8.327], [5.842, 5.8, 6.135], [6.678, 1.872, 8.217], [9.803, 2.257, 7.895], [6.895, 0.259, 5.892], [4.1, 9.664, 9.67], [9.822, 3.51, 15.657], [6.27, 6.391, 14.589], [10.271, 7.116, 8.107], [10.006, 3.238, 6.576], [10.155, 1.961, 12.304], [5.106, 1.505, 11.748], [5.298, 10.439, 5.894], [4.693, 6.372, 14.941], [6.371, 0.814, 10.913], [10.113, 4.796, 7.022], [2.876, 5.554, 6.728], [8.895, 7.682, 8.765], [6.906, 1.86, 9.781], [6.664, 4.638, 10.315], [5.634, 9.947, 10.291], [10.0, 8.296, 11.598], [7.103, 7.706, 15.194], [8.03, 8.326, 7.56], [5.085, 6.642, 9.696], [1.516, 6.285, 6.143], [3.256, 10.477, 12.786], [9.537, 0.727, 11.456], [4.183, 9.732, 8.059], [7.854, 0.566, 11.613], [0.881, 2.665, 5.927], [4.234, 6.1, 6.004], [9.432, 8.471, 10.067], [2.382, 2.373, 11.844], [3.208, 0.389, 10.267], [3.472, 6.664, 9.642], [3.01, 3.944, 6.534], [10.464, 6.344, 6.683], [6.355, 4.455, 5.32], [4.367, 0.51, 7.097], [6.496, 6.264, 13.03], [10.204, 0.876, 9.945], [6.397, 5.797, 9.281], [2.219, 2.569, 6.846], [7.271, 3.165, 5.734], [0.33, 2.215, 9.183], [3.261, 8.28, 9.85], [9.401, 7.14, 5.677], [5.075, 1.674, 8.0], [7.687, 9.934, 18.345], [9.139, 10.04, 22.482], [3.669, 7.049, 19.151], [0.365, 10.152, 18.643], [5.639, 8.577, 21.089], [9.159, 6.174, 18.735], [2.139, 0.8, 20.902], [2.14, 3.325, 21.09], [7.389, 0.834, 22.858], [7.201, 8.243, 17.262], [1.66, 4.047, 15.987], [7.012, 5.107, 15.347], [7.388, 7.458, 21.379], [3.887, 6.085, 22.85], [5.564, 9.534, 17.16], [3.66, 3.006, 17.451], [2.139, 10.042, 22.483], [3.89, 8.893, 22.91], [9.137, 0.794, 20.899], [5.804, 0.486, 18.733], [7.345, 1.791, 19.255], [7.72, 4.785, 18.633], [4.184, 2.817, 15.386], [8.332, 3.964, 13.059], [6.0, 5.637, 18.855], [3.889, 0.834, 22.854], [2.139, 8.575, 21.091], [4.658, 0.38, 14.914], [5.64, 6.051, 20.897], [1.948, 6.012, 18.58], [3.889, 2.21, 21.383], [9.139, 3.32, 21.094], [5.639, 4.794, 22.479], [7.386, 3.644, 22.909], [3.887, 7.461, 21.38], [0.488, 3.094, 17.539], [7.388, 8.892, 22.905], [7.936, 3.504, 14.791], [3.957, 1.818, 19.152], [0.39, 3.641, 22.909], [4.08, 9.741, 19.153], [5.64, 10.043, 22.482], [9.14, 8.572, 21.091], [0.386, 6.082, 22.859], [9.146, 0.763, 18.816], [2.329, 9.433, 17.309], [9.142, 6.044, 20.898], [2.34, 0.276, 18.913], [2.133, 6.049, 20.9], [3.89, 3.644, 22.908], [1.997, 1.614, 17.393], [0.662, 10.333, 16.421], [0.388, 7.455, 21.384], [7.404, 7.35, 19.227], [3.998, 8.344, 17.592], [10.106, 9.094, 15.441], [0.39, 8.891, 22.91], [7.388, 6.085, 22.85], [5.399, 1.614, 17.024], [2.138, 4.793, 22.482], [7.388, 2.207, 21.384], [8.917, 7.188, 17.028], [4.891, 4.363, 17.957], [0.389, 2.206, 21.383], [5.639, 3.327, 21.088], [2.702, 6.807, 16.548], [2.271, 4.05, 18.476], [0.127, 2.254, 19.31], [5.642, 0.801, 20.901], [9.139, 4.792, 22.482], [0.387, 0.832, 22.854], [9.802, 1.357, 16.967], [6.566, 1.987, 14.836], [0.983, 3.305, 13.767], [3.412, 8.632, 14.827], [0.073, 5.615, 14.67], [5.21, 1.702, 15.466], [9.285, 7.358, 14.78], [7.9, 5.531, 11.76], [0.463, 7.173, 19.271], [2.401, 6.458, 13.648], [0.576, 4.203, 14.905], [5.641, 6.995, 17.412], [0.074, 5.011, 17.98]]}, "structure_after_r2SCAN": {"cell_angstrom": [10.5, 10.5, 28.0], "elements": "O Si O O O O O O O O O O O Si Si Si O O Si Si O O O O Si Si O Si Si O Si O Si O O O O Si O Si Si O O O Si O O O O O Si O O O O O O O Si O Si O Si O O Si Si Si Si O O O O Hf O O O Hf O O O Hf O O Hf O O Hf Hf O O Hf O O O O Hf O O O O Hf Hf O Hf O Hf Hf O Hf O O O Hf O O Hf O O Hf O O O Hf Hf O Hf O O O O Hf Hf O O Hf O O O O O Hf O O O O O O P Yb Yb O O P O O", "tags": "100110001110111100110010000011100110110001111101011010011110000111001100121121222111221122211111122121222221211212221121221121112212211221112221111111111111", "positions_angstrom": [[1.716, 0.134, 14.887], [8.002, 7.991, 5.976], [7.133, 3.147, 7.347], [7.856, 6.612, 9.482], [0.902, 7.535, 11.591], [8.863, 3.274, 5.439], [6.727, 7.056, 5.589], [1.797, 2.548, 8.426], [9.047, 7.317, 12.513], [0.658, 4.867, 12.007], [2.818, 5.899, 10.97], [3.029, 1.208, 6.512], [10.067, 9.809, 12.123], [3.071, 10.08, 14.266], [0.817, 3.122, 11.945], [1.636, 6.152, 12.032], [7.755, 9.486, 5.314], [6.931, 1.698, 5.09], [3.094, 6.882, 14.811], [3.418, 1.145, 11.628], [6.109, 5.636, 7.722], [7.339, 0.576, 7.45], [0.327, 3.29, 10.328], [2.779, 5.827, 8.327], [5.842, 5.8, 6.135], [6.678, 1.872, 8.217], [9.803, 2.257, 7.895], [6.895, 0.259, 5.892], [4.115, 9.623, 9.664], [9.711, 3.333, 15.526], [6.152, 6.264, 14.438], [10.271, 7.116, 8.107], [10.006, 3.238, 6.576], [10.151, 1.935, 12.303], [5.068, 1.468, 11.733], [5.298, 10.439, 5.894], [4.562, 6.222, 14.694], [6.358, 0.785, 10.916], [10.113, 4.796, 7.022], [2.876, 5.554, 6.728], [8.895, 7.682, 8.765], [6.902, 1.817, 9.78], [6.839, 4.514, 10.228], [5.634, 9.91, 10.307], [9.964, 8.29, 11.578], [6.88, 7.604, 15.115], [8.03, 8.326, 7.56], [5.084, 6.412, 9.807], [1.516, 6.285, 6.143], [3.153, 10.44, 12.716], [9.523, 0.703, 11.451], [4.183, 9.732, 8.059], [7.843, 0.551, 11.624], [0.881, 2.665, 5.927], [4.234, 6.1, 6.004], [9.378, 8.502, 10.064], [2.354, 2.367, 11.789], [3.195, 0.348, 10.227], [3.486, 6.574, 9.661], [3.01, 3.944, 6.534], [10.464, 6.344, 6.683], [6.355, 4.455, 5.32], [4.367, 0.51, 7.097], [6.584, 6.151, 12.923], [10.218, 0.847, 9.948], [6.44, 5.716, 9.277], [2.219, 2.569, 6.846], [7.271, 3.165, 5.734], [0.33, 2.186, 9.167], [3.363, 8.199, 9.854], [9.401, 7.14, 5.677], [5.075, 1.674, 8.0], [7.387, 9.748, 18.248], [8.814, 9.807, 22.376], [3.358, 6.843, 19.062], [0.059, 9.976, 18.512], [5.313, 8.343, 20.983], [8.829, 5.97, 18.631], [1.814, 0.566, 20.796], [1.814, 3.091, 20.984], [7.064, 0.6, 22.752], [6.903, 8.077, 17.163], [1.495, 3.885, 16.038], [6.9, 5.004, 15.252], [7.063, 7.224, 21.272], [3.562, 5.851, 22.744], [5.254, 9.364, 17.104], [3.313, 2.849, 17.349], [1.814, 9.808, 22.377], [3.565, 8.659, 22.804], [8.812, 0.56, 20.793], [5.481, 0.296, 18.639], [7.032, 1.574, 19.18], [7.362, 4.622, 18.495], [3.941, 2.708, 15.316], [8.221, 3.797, 13.035], [5.656, 5.487, 18.735], [3.564, 0.601, 22.747], [1.814, 8.341, 20.985], [4.473, 0.289, 14.866], [5.314, 5.817, 20.791], [1.643, 5.764, 18.594], [3.564, 1.976, 21.277], [8.814, 3.086, 20.988], [5.314, 4.56, 22.373], [7.061, 3.41, 22.802], [3.562, 7.227, 21.274], [0.188, 2.895, 17.481], [7.063, 8.658, 22.799], [7.79, 3.368, 14.749], [3.619, 1.622, 19.059], [0.065, 3.408, 22.802], [3.755, 9.55, 19.073], [5.315, 9.809, 22.376], [8.815, 8.338, 20.984], [0.061, 5.849, 22.752], [8.838, 0.557, 18.702], [2.04, 9.269, 17.206], [8.817, 5.81, 20.792], [2.039, 0.087, 18.809], [1.808, 5.815, 20.794], [3.564, 3.41, 22.802], [1.684, 1.43, 17.289], [0.411, 10.202, 16.307], [0.063, 7.221, 21.278], [7.084, 7.156, 19.14], [3.69, 8.162, 17.497], [9.832, 8.942, 15.402], [0.064, 8.657, 22.804], [7.063, 5.852, 22.744], [5.097, 1.49, 16.981], [1.813, 4.559, 22.376], [7.062, 1.973, 21.278], [8.622, 7.015, 16.966], [4.476, 4.23, 17.924], [0.064, 1.972, 21.276], [5.314, 3.093, 20.982], [2.569, 6.679, 16.386], [1.93, 3.818, 18.471], [-0.189, 2.039, 19.227], [5.316, 0.567, 20.795], [8.814, 4.558, 22.376], [0.062, 0.598, 22.748], [9.483, 1.204, 16.875], [6.354, 1.927, 14.85], [1.013, 3.32, 13.729], [3.314, 8.523, 14.726], [-0.035, 5.511, 14.743], [4.984, 1.614, 15.422], [9.063, 7.193, 14.732], [8.046, 5.395, 11.686], [0.145, 6.944, 19.2], [2.224, 6.388, 13.559], [0.481, 4.1, 14.89], [5.345, 6.833, 17.294], [-0.246, 4.791, 17.941]]}, "run_times": ["melt and quench of 2 cells with the learned potential PET-MAD, 64 runs (156 atoms): 1,892 to 5,159 s each on 4 vCPUs (AMD EPYC, Intel Xeon).", "r²SCAN relaxation in VASP, 128 runs (156 atoms): 728 to 9,802 s each on 16 vCPUs (AMD EPYC, Intel Xeon).", "HSE06 single point in VASP, 4 runs (156 atoms): 1,035 to 1,265 s each on 16 vCPUs (AMD EPYC, Intel Xeon)."]}